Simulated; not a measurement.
{"formula": "Ba3Sr12In", "space_group": "P4/mmm", "property": "Bader charges", "method": {"name": "r²SCAN, with Bader's analysis of the density", "program": "our DFT code", "known_error": "In our tests on over 100 crystals, our DFT code's and VASP's mean charges of an element differed by 0.01 e in the median, and by about 0.3 e at most, in perchlorates, where our DFT code's match a calculation with all the electrons."}, "notes": ["Sites are numbered by element in the order of the structure's list, and are given only where an element's atoms differ by 0.05 e or more.", "A Bader charge is not an oxidation state: in a salt it's usually smaller, and in an alloy it also counts how the atoms share the space.", "Our own script averages the atoms' charges, and gives any maximum of the density on a bond between two like atoms of a non-metal or metalloid to those atoms."], "caution": "Some of these results are doubtful; see the notes after them.", "structure": {"cell": {"a": 5.864, "c": 25.166}, "sites": [["Ba", "1a", 0, 0, 0], ["Ba", "2g", 0, 0, 0.2684], ["Sr", "1c", 0.5, 0.5, 0], ["Sr", "1d", 0.5, 0.5, 0.5], ["Sr", "2h", 0.5, 0.5, 0.273], ["Sr", "4i", 0, 0.5, 0.1353], ["Sr", "4i", 0, 0.5, 0.404], ["In", "1b", 0, 0, 0.5]], "relaxed_in": "r²SCAN", "starting_structure": "a calculated one from the Alexandria database"}, "values": {"mean_charges_e": null}, "ground_state": {"method": "r²SCAN", "program": "our DFT code", "energy_above_hull_meV_per_atom": 41, "magnetic_order": "antiferromagnetic"}, "notes_on_the_results": {"notes": ["A run for this analysis departs from the ground state's: the energy differs by over 25 meV per atom and a moment differs by 0.19 μB. So one of the two isn't converged, or they are in different states. For that reason its figures, which follow, don't count as the crystal's values.", "Bader charges, in e, as each element's mean: Ba +0.43, Sr +0.13 and In −2.80.", "Where an element's atoms differ, their charges by site are: Ba1 +0.47, Ba2 +0.41, Sr1 −0.37, Sr2 −0.38, Sr3 −0.07, Sr4 −0.03 and Sr5 +0.63.", "The atoms' regions have mean volumes, in Å³, of: Ba 51.6, Sr 52.6 and In 79.4.", "The remaining notes are on the crystal's structure and ground state.", "DFT often gives a metal weak moments that the real one lacks, so this one's may not be real."]}, "run_times": {"this_property": ["Our DFT code, r²SCAN single point with Bader charges, 2 runs (32 atoms, 81 k-points, spin-polarised): 11 to 12 min each on 16 vCPUs (AMD EPYC)."]}}